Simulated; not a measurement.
{"film": "amorphous In–Ga–Zn oxide (In:Ga:Zn = 5:1:6)", "defect": "one H in an oxygen vacancy", "method": "Plane-wave PAW DFT in VASP 6.6.1, with the potentials In_d, Ga_d_GW, Zn, O and H, at 450 eV, in a periodic amorphous cell of about 72 metal atoms, made self-consistent at the one k-point (¼, ¼, ¼). Each run begins with a rough one in PBEsol, which in a charged cell gives a BRMIX warning, as it starts from neutral atoms. Every run is a single point at a structure that r²SCAN relaxed in our DFT code, in a cell that a learned potential had quenched. A defect's structure is a minimum from a search about one site. It needn't be the lowest there, nor its charge the stable one. The cell has one defect for about 100 O, and a uniform background cancels any charge. Its O are matched to the perfect film's by the least movement, which also names any vacant site, and a distance from the defect is from the nearest of that site and its H. r²SCAN and LAK are meta-GGAs, and HSE06 is a screened hybrid. A hyperfine coupling, as ESR or ENDOR sees it, is between the cell's one unpaired electron and a nucleus, with the atoms at rest, scalar relativity and no spin–orbit coupling. It has an isotropic (Fermi contact) part and a dipolar one, and its principal values include both. The core's polarisation is included for O, and left out for the metals. The nuclear g-factors are 5.586 for ¹H, −0.758 for ¹⁷O, 1.231 for ¹¹⁵In, 1.344 for ⁶⁹Ga and 0.350 for ⁶⁷Zn, from PySCF's table. An atom's spin is that within its own sphere, so the atoms' spins add up to less than one, and H's small sphere holds only about 37% of a neutral H atom's. The spread is the share of the atoms over which the spin lies, by the participation ratio of their spins' sizes. The pattern's standard deviation is that in field of all the ESR lines together, resolved splittings included, from the couplings of all the cell's In, Ga and H, taken as those isotopes, over all directions, at a g of 2 and in a much greater field. It isn't one line's width, and where one nucleus gives most of it, ESR may see separate lines. In, Ga and Zn count as bonded to O within 2.65, 2.35 and 2.5 Å, and to H within 2.45, 2.2 and 2.25, and H to O within 1.3.", "film's_making": "The film is modelled by 7 cubic, periodic and stoichiometric cells of 162 atoms, with no surface and no hydrogen of their own. A learned potential cooled each from a melt, at 10 K/ps from 1,900 to 700 K, at no pressure. 1 more of this film's cells was dropped for beginning to crystallise. r²SCAN relaxed the cells to zero pressure, though a cube keeps a shear stress of about 1 GPa, and aged them: it put a vacancy (neutral, and +2) or a proton at each O, or a hydride beside each metal atom, relaxed, undid that and relaxed again, and kept any form that was over 0.04 eV lower with no O–O or metal–metal bond. A wider search can still find lower ones. A sputtered or ALD film isn't made so, and its structure may differ.", "known_errors": "Such a form is almost never the stable one, and many sites have none. Of about 2,100, 99% lay over the mean of the two neighbouring charges in HSE06, and a neutral H atom by 1.7 to 3.2 eV. In eight small radicals in r²SCAN, each element's largest principal values were on average within 3% of those of PySCF with all electrons. In another, whose spin lies in a p orbital of O, r²SCAN's isotropic part there was 50% too large, and HSE06's 4%. At a Zn with spin in its d shell, the core's term that is left out can exceed the isotropic coupling. In six defects' cells in r²SCAN, four k-points moved the largest isotropic coupling by at most 3%, though in three the gap closed, so a larger cell, which wasn't tried, might not hold the electron so. LAK's and HSE06's values are at r²SCAN's structure, and would differ at their own. No second code has repeated a film.", "lab_check": "Against the largest principal values at ten nuclei, of interstitial Zn in ZnSe, H in CaF₂, muonium in MgO and the radicals ZnH, GaO and InO, HSE06's median miss was 5%, with eight within 30%, which passes our bars of 15% and three quarters. r²SCAN's was 5%, and LAK's 6%. But the only Ga and In among them, in GaO and InO, were 46 and 68% too small in HSE06, 30 and 44% in r²SCAN, and 10 and 12% in LAK. We found no measured coupling of a vacancy, or in a film.", "series": "Hyperfine couplings: single H atoms in oxygen vacancies in amorphous In–Ga–Zn oxide (In:Ga:Zn = 5:1:6)", "cell": {"name": "cell 5, site 123", "atoms_with_no_defect": "In30 Ga6 Zn36 O90", "side_Å": 12.78, "film's_density_g/cm³": 6.14}, "charge": "0", "hydrogen_is": "H on metal", "metals_about_the_vacant_site_in_the_perfect_film": "In3Ga", "atoms_within_4_Å_of_the_defect_or_described_below,_by_their_numbers_in_this_cell,_xyz_in_Å": "the vacant site: -0.30 1.02 -1.11; H 161: 0.00 0.00 0.00; In 21: 1.05 1.34 0.60; In 13: -0.92 -0.85 1.83; O 119: -0.48 2.89 0.46; Ga 32: -1.65 1.15 -3.18; O 87: -2.25 -0.19 -2.07; O 149: -2.00 2.67 -2.01; O 85: -2.44 0.23 0.96; O 108: 0.71 0.33 2.56; In 12: -2.84 1.63 -0.38; O 158: 1.29 2.99 -2.35; In 6: -0.29 3.86 -1.39; O 72: 0.44 -1.83 -2.17; O 138: 2.71 0.96 -0.53; O 89: -1.40 -2.52 0.59; In 16: -1.46 -2.17 -1.49; O 109: 2.30 -2.00 0.63; O 150: -0.19 0.98 -4.24; Zn 46: 1.51 1.84 -3.88; Zn 40: 1.97 -2.47 -1.30; O 93: 0.33 -2.35 2.88; In 18: 2.17 -1.22 2.90; O 92: 2.10 2.81 1.74; In 10: 3.93 -0.60 0.10; Zn 44: -3.55 0.87 -5.06", "about_this_form": ["A wider search in r²SCAN has since found a lower form at this site and charge.", "In r²SCAN this form's highest filled level lies over the conduction edge or within 0.3 eV of it, so in a larger cell the band may take its electrons."], "electrons": "one more than O²⁻, OH⁻, H⁻ and H₂ need", "spin's_spread": {"r²SCAN": 0.061, "LAK": 0.057, "HSE06": 0.049}, "atom_with_the_most_spin_in_its_sphere": {"r²SCAN": "Ga 32", "LAK": "Ga 32", "HSE06": "Ga 32"}, "nuclei,_which_are_any_H_and_the_atoms_with_the_most_spin_or_contact_density": [{"nucleus": "¹H of atom 161", "neighbours_(and_how_many_O_each_metal_has)": "In at 1.80 Å (4 O), In at 2.22 Å (5 O); nearest O at 2.63 and 2.67 Å", "spin_in_s,_p_and_d": {"r²SCAN": "0.003 0.000 0.000", "LAK": "0.002 0.000 0.000", "HSE06": "0.002 0.000 0.000"}, "isotropic_coupling_MHz": {"r²SCAN": 11.0, "LAK": 8.1, "HSE06": 6.5}, "principal_values_MHz": {"r²SCAN": [10.4, 10.5, 12.0], "LAK": [7.5, 7.7, 9.2], "HSE06": [5.8, 6.0, 7.6]}}, {"nucleus": "⁶⁹Ga of atom 32", "neighbours": "O at 1.82, 1.84 and 1.95 Å; nearest metal Zn at 2.69 Å", "from_the_defect_Å": 2.47, "in_the_perfect_film": "O at 1.82, 1.83, 1.86 and 1.94 Å; nearest metal In at 2.97 Å", "moved_from_there_Å": 1.93, "spin_in_s,_p_and_d": {"r²SCAN": "0.062 0.073 0.017", "LAK": "0.066 0.077 0.017", "HSE06": "0.069 0.082 0.020"}, "isotropic_coupling_MHz": {"r²SCAN": 1196, "LAK": 1268, "HSE06": 1306}, "principal_values_MHz": {"r²SCAN": [1141, 1146, 1302], "LAK": [1205, 1210, 1388], "HSE06": [1244, 1250, 1423]}}, {"nucleus": "⁶⁷Zn of atom 44", "neighbours": "O at 1.90, 1.92 and 1.94 Å; nearest metal Ga at 2.69 Å", "from_the_defect_Å": 5.12, "in_the_perfect_film": "O at 1.88, 1.88 and 1.89 Å; nearest metal Zn at 3.00 Å", "moved_from_there_Å": 0.28, "spin_in_s,_p_and_d": {"r²SCAN": "0.031 0.048 0.019", "LAK": "0.032 0.051 0.017", "HSE06": "0.036 0.052 0.017"}, "isotropic_coupling_MHz": {"r²SCAN": 136, "LAK": 136, "HSE06": 151}, "principal_values_MHz": {"r²SCAN": [124, 127, 157], "LAK": [123, 126, 159], "HSE06": [139, 141, 173]}}, {"nucleus": "¹⁷O of atom 150", "neighbours_(and_how_many_O_each_metal_has)": "Ga at 1.82 Å (3 O), Zn at 1.94 Å (4 O), Zn at 1.96 Å (4 O)", "from_the_defect_Å": 3.13, "in_the_perfect_film": "Ga at 1.82 Å (4 O), Zn at 1.93 Å (4 O), Zn at 1.94 Å (4 O)", "moved_from_there_Å": 0.42, "spin_in_s,_p_and_d": {"r²SCAN": "0.007 0.064 0.000", "LAK": "0.008 0.069 0.000", "HSE06": "0.008 0.064 0.000"}, "isotropic_coupling_MHz": {"r²SCAN": -64.7, "LAK": -69.3, "HSE06": -66.5}, "principal_values_MHz": {"r²SCAN": [-51.4, -52.2, -90.6], "LAK": [-56.1, -56.8, -95.0], "HSE06": [-52.8, -53.5, -93.3]}}, {"nucleus": "¹⁷O of atom 87", "neighbours_(and_how_many_O_each_metal_has)": "Ga at 1.84 Å (3 O), Zn at 2.07 Å (5 O), In at 2.21 Å (5 O), In at 2.56 Å (5 O)", "from_the_defect_Å": 2.49, "in_the_perfect_film": "Ga at 1.94 Å (4 O), Zn at 2.07 Å (5 O), In at 2.21 Å (5 O), In at 2.22 Å (5 O)", "moved_from_there_Å": 0.4, "spin_in_s,_p_and_d": {"r²SCAN": "0.005 0.055 0.000", "LAK": "0.005 0.057 0.000", "HSE06": "0.005 0.054 0.000"}, "isotropic_coupling_MHz": {"r²SCAN": -44.2, "LAK": -46.3, "HSE06": -45.4}, "principal_values_MHz": {"r²SCAN": [-33.2, -33.3, -66.1], "LAK": [-35.5, -35.6, -67.6], "HSE06": [-33.9, -34.4, -67.9]}}, {"nucleus": "¹¹⁵In of atom 16", "neighbours": "O at 2.04, 2.12, 2.17, 2.21 and 2.25 Å; nearest metal In at 3.13 Å", "from_the_defect_Å": 3.01, "in_the_perfect_film": "O at 2.06, 2.11, 2.14, 2.18 and 2.21 Å; nearest metal Ga at 2.97 Å", "moved_from_there_Å": 0.41, "spin_in_s,_p_and_d": {"r²SCAN": "0.003 0.002 0.001", "LAK": "0.003 0.002 0.001", "HSE06": "0.003 0.002 0.001"}, "isotropic_coupling_MHz": {"r²SCAN": 97, "LAK": 81, "HSE06": 84}, "principal_values_MHz": {"r²SCAN": [94, 94, 104], "LAK": [78, 78, 88], "HSE06": [81, 81, 91]}}, {"nucleus": "¹¹⁵In of atom 12", "neighbours": "O at 1.98, 2.10, 2.10, 2.28 and 2.56 Å; nearest metal Ga at 3.08 Å", "from_the_defect_Å": 2.72, "in_the_perfect_film": "O at 2.01, 2.07, 2.12, 2.20 and 2.22 Å; nearest metal Ga at 3.01 Å", "moved_from_there_Å": 0.75, "spin_in_s,_p_and_d": {"r²SCAN": "0.003 0.001 0.000", "LAK": "0.003 0.001 0.000", "HSE06": "0.003 0.001 0.000"}, "isotropic_coupling_MHz": {"r²SCAN": 91.9, "LAK": 70.8, "HSE06": 80.5}, "principal_values_MHz": {"r²SCAN": [90.3, 91.0, 94.5], "LAK": [69.2, 69.9, 73.3], "HSE06": [78.8, 79.5, 83.1]}}], "ESR_pattern's_standard_deviation_mT": {"whole": {"r²SCAN": 52.9, "LAK": 53.5, "HSE06": 55.2}, "without_the_nucleus_that_adds_most": {"r²SCAN": 22.5, "LAK": 16.9, "HSE06": 17.9}}, "run_times": ["r²SCAN single point with spin, and hyperfine couplings, in VASP (162 atoms): 1,295 s on 16 vCPUs (Intel Xeon).", "LAK single point with spin, and hyperfine couplings, in VASP (162 atoms): 3,091 s on 16 vCPUs (Intel Xeon).", "HSE06 single point with spin, and hyperfine couplings, in VASP (162 atoms): 3,220 s on 32 vCPUs (AMD EPYC)."]}